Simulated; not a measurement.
{"formula": "Ba3ScIn4", "space_group": "P4/mmm", "property": "relaxed structure and formation energy", "method": {"name": "r²SCAN", "program": "dft", "known_error": "On alloys and other crystals with few anions or none in our tests, it missed measured formation enthalpies by 0.05 eV per atom and volumes by 1.5% on average. Its competing phases and elements may have used any of our builds. Put on one zero, their energies agreed within 0.13 meV per atom in nine of ten, but about one magnetic run in fifty ended in another state."}, "notes": ["The hull is built from a list of measured and predicted phases of these elements, in the same method. Most of those were relaxed by a learned potential and then loosely by DFT, which in a few left the potential's cell as it was.", "In our tests the cohesive energies of 22 transition metals missed by 0.4 eV per atom on average, and a compound carries its elements' errors in proportion.", "The states at the Fermi level are averaged over about 0.1 eV.", "A label such as Ba1 counts that element's sites, in the structure's order.", "Our list of phases has no other structure of this formula, so none was compared."], "structure": {"cell": {"a": 3.863, "c": 17.906}, "sites": [["Ba", "1a", 0, 0, 0], ["Ba", "2g", 0, 0, 0.2746], ["Sc", "1b", 0, 0, 0.5], ["In", "2h", 0.5, 0.5, 0.138], ["In", "2h", 0.5, 0.5, 0.4135]], "relaxed_in": "r²SCAN", "before_relaxation": {"source": "a guess, made by putting other elements into a known structure and scaling its cell", "space_group": "P4/mmm", "cell": {"a": 4.065, "c": 16.455}, "sites": [["Ba", "1a", 0, 0, 0], ["Ba", "2g", 0, 0, 0.2591], ["Sc", "1b", 0, 0, 0.5], ["In", "2h", 0.5, 0.5, 0.1267], ["In", "2h", 0.5, 0.5, 0.3962]]}}, "values": {"formation_energy_eV_per_atom": -0.49, "energy_above_hull_meV_per_atom": 84, "cohesive_energy_eV_per_atom": 2.96, "band_gap_eV": 0.0, "states_at_fermi_level_per_eV_per_atom": 0.68, "unenhanced_sommerfeld_coefficient_mJ_per_K2_per_mol_of_atoms": 1.61, "density_g_per_cm3": 5.69, "volume_Å3_per_atom": 33.41, "magnetic_order": "none", "dimensions_of_bonding": 3, "is_polar": false, "nearest_neighbours_Å": {"In–In": 3.1, "Sc–In": 3.14, "Ba–In": 3.67}, "neighbours": {"Ba1": "8 In at 3.68 Å and 4 Ba at 3.86 Å [cuboctahedron]", "Ba2": "8 In (4 at 3.67 and 4 at 3.69 Å), 4 Ba at 3.86 Å and 1 Sc at 4.04 Å", "Sc": "8 In at 3.14 Å, 4 Sc at 3.86 Å and 2 Ba at 4.04 Å", "In1": "8 Ba (4 at 3.67 and 4 at 3.68 Å)", "In2": "1 In at 3.10 Å, 4 Sc at 3.14 Å and 4 Ba at 3.69 Å"}, "lowest_mixture_of_other_formulas": [{"formula": "BaIn", "space_group": "Cmcm", "share_of_atoms": 0.625, "formation_energy_eV_per_atom": -0.579, "structure_is_from": "the Materials Project"}, {"formula": "BaIn2", "space_group": "Imma", "share_of_atoms": 0.188, "formation_energy_eV_per_atom": -0.655, "structure_is_from": "the Materials Project"}, {"formula": "Sc2In", "space_group": "P6_3/mmc", "share_of_atoms": 0.188, "formation_energy_eV_per_atom": -0.477, "structure_is_from": "the Materials Project"}], "energy_above_that_mixture_meV_per_atom": 84}, "notes_on_the_results": {"notes": ["DFT reaches this structure both by itself and after a learned potential has taken the relaxation's first steps. No distortion of lower symmetry was looked for, except any that an order of spins or orbitals brings, so the crystal may be unstable against one.", "The formation energy is relative to bcc Ba, hcp Sc (ferromagnetic in r²SCAN, unlike the real metal; the moments lower that metal by about 40 meV per Sc atom) and tetragonal In.", "No lower state came from starting with parallel or opposed spins."]}, "run_times": {"relaxation_and_ground_state": ["The learned potential PET-MAD, first guess at the structure, which DFT may not use (8 atoms): 14 s on 4 vCPUs (AMD EPYC).", "r²SCAN single point, 11 runs: from 6 s (8 atoms, 162 k-points, light settings) to 45 s (16 atoms, 64 k-points, spin-polarised, light settings) on 4 vCPUs (AMD EPYC), summing to 3.1 min.", "r²SCAN single point, 3 runs (16 atoms, spin-polarised, light settings): from 14 s (81 k-points) to 21 s (98 k-points) on 16 vCPUs (AMD EPYC), summing to 52 s.", "r²SCAN relaxation (8 atoms, 196 k-points, 4 steps): 9 s on 16 vCPUs (AMD EPYC).", "r²SCAN relaxation, 2 runs (8 atoms, 50 k-points): 11 s (2 steps) and 16 s (6 steps) on 4 vCPUs (AMD EPYC).", "r²SCAN single point with band energies (8 atoms, 196 k-points, bands at 111 k-points): 8 s on 16 vCPUs (AMD EPYC).", "Together these used 34 vCPU-minutes."]}}